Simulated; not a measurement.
{"material": "A free film of monoclinic (P2₁/c) ZrO2 with (011) faces, 5 layers of cations thick, at its crystal's own lattice, bare", "series": ["A free film of monoclinic (P2₁/c) ZrO2 with (011) faces, at its crystal's own lattice, bare. What changes is the thickness.", "A free film of a compound in the phase monoclinic (P2₁/c) with (011) faces, 5 layers of cations thick, at its crystal's own lattice, bare. What changes is the compound.", "A free film of ZrO2 with faces that come from the fluorite cube's {110}, 5 layers of cations thick, at its crystal's own lattice, bare. What changes is the phase and its face."], "method": "Plane-wave PAW DFT in VASP 6.6.1, with static nuclei and a 600 eV cutoff, on a neutral periodic film of Zr10O20 with 14 Å of vacuum and a dipole correction. It was cut from the crystal's r²SCAN+rVV10 structure (indexed on a cell of 5.130, 5.234 and 5.291 Å at 90.0°, 99.1° and 90.0°), with a face of 5.130 × 7.442 Å at 83.5°. Energies are on a 3×1 k-mesh that is shifted off Γ. Levels are on a 2×2 one with Γ, which can miss a band's edge, and so are HSE06's energies, as differences from r²SCAN+rVV10's. One-shot HSE06 is HSE06's energy and levels on r²SCAN+rVV10's orbitals, without self-consistency. There is no vibrational energy, substrate or electrode. The learned potential PET-MAD, with an electrostatic term of ours, relaxed 474 arrangements of a face on 1 cut between the layers of cations, with the inside held, and then 19 whole films. It also relaxed 2 starts made from the forms that like films take at another thickness or strain, in a smaller cell or in a like compound. With steps from PET-MAD, r²SCAN+rVV10 relaxed 3 structures, and this is the lowest that keeps the phase. The others ended +0.09 and +0.10 eV from it. No larger cell was searched, and no other phase unless this film or a like one fell into it. Every atom was free, with no symmetry. The other functionals' values are single points on that structure and on its crystal's. By our own marks, a film keeps its phase if at most a twentieth of its middle layers' bonds break, as few are new, and as vectors they lie within 0.42 Å of the crystal's on average. A bond that moves by over 1.2 Å counts as broken.", "known_errors": ["r²SCAN+rVV10's bare surface energies, as means over Wulff shapes, against 17 measured on oxides, nearly all by calorimetry on powders: 28% off on average (our mark is 25%), and 7 are too large in size; the changes between them are 79% off (mark 50%), and 37 of 49 go the right way. This missed our marks. The measurements disagree too: monoclinic ZrO2 has 3.45 J/m² by its heat of solution (Radha et al., 2009), and 1.93 by that of adsorbing water (Drazin and Castro, 2015).", "r²SCAN+rVV10's shifts of the outer atoms, against 18 from diffraction on TiO2, Al2O3, MgO and ZnO: 64% off on average (our mark is 40%), and 12 are too large in size; 16 of 18 have the right sign. This missed our marks.", "The crystals' ionisation energies in HSE06, one-shot or self-consistent, against 9 from photoemission on oxides and GaN: 7% off on average (our mark is 10%), and 3 are too large in size; the changes between them are 71% off (mark 50%), and 24 of 27 go the right way. This missed our marks.", "A search with twice the effort, from another seed, found a lower form, by over 0.02 J/m², in 0 of 40 bare films that keep their phase. The largest gain was 0.00 J/m², or 0% of their mean surface energy.", "The records give the forms so found, but a film with no such start may have missed as much.", "In PBEsol, Quantum ESPRESSO's energies for each area differ from VASP's by 1.1% on average, in 82 of our bare films.", "On average over the 319 of our bare ZrO2 films that had both, one-shot HSE06 differs from self-consistent HSE06 by 0.2% in the energy for each area, +0.05 eV (+0.6%) in the ionisation energy and +0.12 eV (+2.4%) in the gap."], "thickness_at_the_crystal's_density_nm": 0.92, "r²SCAN+rVV10_phase": "Of the 39 bonds that its middle has as cut, it has broken 0, and it has made 0 new. As vectors they lie 0.10 Å from the crystal's. The coordination there is 6.8. So it keeps its phase.", "energies": {"about": "The film's energy over that of its crystal, for the area of its two faces, so it's their mean.", "surface_energy_J_per_m2": {"r²SCAN+rVV10": 1.949, "r²SCAN": 1.728, "PBEsol": 1.638, "LDA": 1.876, "one-shot HSE06": 1.626, "HSE06": 1.626, "spread_as_percent_of_the_main_value": 17}, "the_compound's_usual_phase": "monoclinic (P2₁/c)", "the_film's_energy_over_that_phase's_crystal_meV_per_cation": {"r²SCAN+rVV10": 923.0, "r²SCAN": 818.4, "PBEsol": 775.7, "LDA": 888.1, "one-shot HSE06": 770.1, "HSE06": 769.9}}, "r²SCAN+rVV10_stress": {"about": "The film's stress beyond its crystal's, as the mean of its two faces. It's positive where a face would shrink, and x is along the cell's first axis.", "surface_stress_N_per_m": {"xx": -0.35, "yy": 3.72, "xy": 0.05}}, "levels_eV": {"the_top's_vacuum_over_the_bottom's": {"r²SCAN+rVV10": -0.38, "r²SCAN": -0.38, "PBEsol": -0.36, "LDA": -0.36, "HSE06": -0.4}, "about_the_edges": "Against the vacuum beside each face. The film's own edges are its last filled and first empty levels, wherever in the film they lie. The crystal's edges are those of the bulk, placed by the mean potential at the middle layers' cations, so they leave out surface states and confinement.", "the_film's_own_edges": {"r²SCAN+rVV10": {"top": {"ionisation_energy": 6.06, "electron_affinity": 2.09}, "bottom": {"ionisation_energy": 6.45, "electron_affinity": 2.47}, "gap": 3.98}, "one-shot HSE06": {"top": {"ionisation_energy": 6.84, "electron_affinity": 1.66}, "bottom": {"ionisation_energy": 7.22, "electron_affinity": 2.04}, "gap": 5.18}, "HSE06": {"top": {"ionisation_energy": 6.76, "electron_affinity": 1.7}, "bottom": {"ionisation_energy": 7.16, "electron_affinity": 2.1}, "gap": 5.06}}, "the_crystal's_edges": {"r²SCAN+rVV10": {"top": {"ionisation_energy": 6.34, "electron_affinity": 2.19}, "bottom": {"ionisation_energy": 6.72, "electron_affinity": 2.57}, "gap": 4.15}, "one-shot HSE06": {"top": {"ionisation_energy": 7.06, "electron_affinity": 1.75}, "bottom": {"ionisation_energy": 7.45, "electron_affinity": 2.14}, "gap": 5.31}, "HSE06": {"top": {"ionisation_energy": 6.99, "electron_affinity": 1.77}, "bottom": {"ionisation_energy": 7.39, "electron_affinity": 2.17}, "gap": 5.22}}}, "r²SCAN+rVV10_structure": {"about": "Coordinations are Hoppe's effective ones, with their weighted bond lengths. An anion's charge is Bader's, with its hydrogens'. A face's anions are those down to 1.2 Å under its outer layer of cations.", "space_group_within_0.05_A": "P1", "its_cut_leaves_two_like_faces": false, "the_crystal": {"coordination": 6.7, "bond_A": 2.143, "bader_charge_e": 2.67, "anions": ["4 O on 3 cations at 2.10 Å, -1.31 e", "4 O on 4 cations at 2.21 Å, -1.36 e"]}, "layers_of_cations_from_the_top": {"coordination": [5.2, 6.4, 6.8, 6.1, 4.6], "bond_A": [2.079, 2.138, 2.142, 2.124, 2.063], "bader_charge_e": [2.6, 2.66, 2.67, 2.66, 2.58]}, "spacings_between_them_A": [1.295, 2.259, 1.533, 2.067], "their_changes_from_the_crystal's_percent": [-16.5, 5.3, -1.2, -3.7], "each_face's_anions_and_any_foreign_ones_inside": {"top": ["1 O on 2 cations at 1.99 Å, -1.22 e", "4 O on 3 cations at 2.14 Å, -1.33 e"], "bottom": ["3 O on 2 cations at 2.05 Å, -1.29 e", "1 O on 3 cations at 2.12 Å, -1.29 e"]}, "cell_A": [[5.13, 0.0, 0.0], [0.84, 7.395, 0.0], [0.0, 0.0, 22.7]], "fractional_positions": {"O": "0.4271 0.4920 0.6919; 0.9983 0.1284 0.6872; 0.9217 0.6508 0.6792; 0.4144 0.8574 0.6485; 0.5780 0.1682 0.6340; 0.0857 0.3668 0.6004; 0.9783 0.8849 0.5933; 0.6141 0.5134 0.5879; 0.4940 0.9924 0.5301; 0.1193 0.6266 0.5236; 0.0199 0.1417 0.5153; 0.5145 0.3433 0.4809; 0.6646 0.6614 0.4751; 0.1707 0.8602 0.4368; 0.0559 0.3927 0.4337; 0.6919 0.9961 0.4216; 0.5564 0.4738 0.3683; 0.2019 0.1315 0.3667; 0.0278 0.6532 0.3441; 0.7996 0.1546 0.3080", "Zr": "0.7793 0.9216 0.6681; 0.7707 0.3881 0.6659; 0.2557 0.6222 0.6207; 0.2493 0.0945 0.5992; 0.8517 0.4224 0.5187; 0.8584 0.8714 0.5022; 0.3350 0.1315 0.4512; 0.3360 0.5874 0.4346; 0.9476 0.9418 0.3555; 0.9143 0.3837 0.3482"}}, "run_times": ["a crystal's r²SCAN+rVV10 relaxation in VASP, with steps from PET-MAD (12 atoms): 274 s on 16 vCPUs (AMD EPYC).", "a search of the faces with the learned potential PET-MAD, 2 runs (30 atoms): 137 to 541 s each on 16 vCPUs (AMD EPYC, Intel Xeon).", "a film's r²SCAN+rVV10 relaxation in VASP, with steps from PET-MAD, 3 runs (30 atoms): 318 to 1,052 s each on 16 vCPUs (AMD EPYC, Intel Xeon).", "relaxations with the learned potential PET-MAD (30 atoms): 37 s on 8 vCPUs (AMD EPYC).", "a film's single points in VASP, in r²SCAN+rVV10, r²SCAN, PBEsol and the LDA, with Bader's charges by critic2 (30 atoms): 444 s on 16 vCPUs (AMD EPYC).", "a film's one-shot HSE06 single point in VASP, after one in r²SCAN+rVV10 (30 atoms): 347 s on 16 vCPUs (AMD EPYC).", "a film's HSE06 single point in VASP, after one in r²SCAN+rVV10 (30 atoms): 1,424 s on 32 vCPUs (Intel Xeon).", "a crystal's single points in VASP, in r²SCAN+rVV10, r²SCAN, PBEsol and the LDA, with Bader's charges by critic2 (12 atoms): 224 s on 8 vCPUs (AMD EPYC).", "a crystal's one-shot HSE06 single point in VASP, after one in r²SCAN+rVV10, 2 runs (12 atoms): 176 to 197 s each on 8 vCPUs (AMD EPYC).", "a crystal's HSE06 single point in VASP, after one in r²SCAN+rVV10, 2 runs (12 atoms): 1,148 to 1,175 s each on 32 vCPUs (AMD EPYC).", "a crystal's single points in VASP, in r²SCAN+rVV10, r²SCAN, PBEsol and the LDA, with Bader's charges by critic2 (12 atoms): 179 s on 16 vCPUs (AMD EPYC)."]}